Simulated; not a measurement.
{"formula": "KYCu2O4", "space_group": "P4/mmm", "property": "Bader charges", "method": {"name": "r²SCAN+U (U = 3 eV on Cu), with Bader's analysis of the density", "program": "our DFT code", "known_error": "In our tests on over 100 crystals, our DFT code's and VASP's mean charges of an element differed by 0.01 e in the median, and by about 0.3 e at most, in perchlorates, where our DFT code's match a calculation with all the electrons."}, "notes": ["A Bader charge is not an oxidation state: in a salt it's usually smaller, and in an alloy it also counts how the atoms share the space.", "Our own script averages the atoms' charges, and gives any maximum of the density on a bond between two like atoms of a non-metal or metalloid to those atoms.", "The remaining notes are on the crystal's structure and ground state.", "In our tests on ten oxides and oxychlorides of divalent Cu, the gap in r²SCAN with a U missed measured ones by 0.4 eV on average, and was from 1.0 too narrow to 0.4 too wide.", "r²SCAN+U can choose the wrong magnetic order, or give one to a crystal that really has none."], "structure": {"cell": {"a": 3.857, "c": 7.016}, "sites": [["K", "1a", 0, 0, 0], ["Y", "1b", 0, 0, 0.5], ["Cu", "2h", 0.5, 0.5, 0.2775], ["O", "4i", 0, 0.5, 0.2979]], "relaxed_in": "r²SCAN+U (U = 3 eV on Cu)", "starting_structure": "a calculated one from the Materials Project"}, "values": {"mean_charges_e": {"K": 0.82, "Y": 2.24, "Cu": 1.03, "O": -1.28}, "mean_basin_volumes_Å3": {"K": 18.0, "Y": 11.8, "Cu": 12.2, "O": 12.6}}, "ground_state": {"method": "r²SCAN+U", "program": "our DFT code", "energy_above_hull_meV_per_atom": 12, "magnetic_order": "antiferromagnetic"}, "run_times": {"this_property": ["Our DFT code, r²SCAN+U single point with Bader charges (16 atoms, 192 k-points, spin-polarised): 65 s on 4 vCPUs (Intel Xeon)."]}}